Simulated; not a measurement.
{"formula": "ScSb", "space_group": "Fm-3m", "property": "Seebeck coefficient against doping and temperature", "of": {"carriers": "electrons"}, "method": {"name": "Boltzmann equation at a constant relaxation time, on HSE06's bands with spin–orbit coupling, as our own script fitted them to its levels and r²SCAN's", "program": "The DFT code and BoltzTraP2 26.3.1", "known_error": "In our tests on five undoped semimetals at 300 K, it had the wrong sign in two, and missed the measured coefficients by 8 to 79 μV/K, while it gave another, Fe₂VAl, a false gap of about 1 eV. In later tests with the DFT code on ScAs and WSi₂, whose bands overlap by over 1 eV, it had the right signs, and missed their small coefficients by up to 7 μV/K. Our only test on a doped crystal whose bands overlap by over 0.1 eV in r²SCAN was Cu₃SbSe₄, which is really a semiconductor, and there it missed measured coefficients by up to 370 μV/K."}, "notes": ["Each mass is that of one parabolic band with as many electrons and the same conductivity or Seebeck coefficient. Those are of the electrons alone, and count the undoped crystal's own among them.", "While one sign of carrier conducts, the coefficient depends on how the relaxation time changes with energy, and not on its length. The second set of values has scattering in proportion to the density of states, which in doped crystals missed measurements by more, nearly always falling short, and sometimes had the wrong sign. Among undoped semimetals it had the measured sign in CoSi, NbP, NbAs, TaAs and ScAs, but on r²SCAN's bands not in Fe₂VAl.", "Doping only moves the Fermi level in the static crystal's bands, which is crude at 10²¹ per cm³. Phonon drag and polarons are left out, and whether the crystal can be so doped or so heated isn't calculated."], "caution": "Some of these results are doubtful; see the notes after them.", "values": {"net_doping_per_cm3": [1e+18, 1e+19, 1e+20, 1e+21], "seebeck_coefficient_microvolt_per_K": {"300 K": [-6, -6, -6, -7], "600 K": [-11, -11, -11, -14], "900 K": [-15, -16, -16, -21]}, "seebeck_coefficient_with_scattering_by_density_of_states_microvolt_per_K": {"300 K": [-1, -1, -1, 0], "600 K": [-2, -2, -2, 0], "900 K": [-3, -3, -2, 0]}, "conductivity_over_relaxation_time_1e18_per_ohm_m_s": {"300 K": [140, 140, 140, 170], "600 K": [140, 140, 140, 170], "900 K": [140, 140, 150, 170]}, "undoped_seebeck_coefficient_microvolt_per_K": {"300 K": -6, "600 K": -11, "900 K": -15}, "undoped_seebeck_coefficient_with_scattering_by_density_of_states_microvolt_per_K": {"300 K": -1, "600 K": -2, "900 K": -3}, "undoped_conductivity_over_relaxation_time_1e18_per_ohm_m_s": {"300 K": 140, "600 K": 140, "900 K": 140}, "undoped_carriers_of_each_sign_per_cm3": {"300 K": 6.3e+20, "600 K": 6.5e+20, "900 K": 6.8e+20}, "fermi_level_above_the_conduction_band_bottom_eV": {"300 K": [0.43, 0.43, 0.45, 0.63], "600 K": [0.42, 0.43, 0.44, 0.63], "900 K": [0.42, 0.42, 0.44, 0.62]}, "conductivity_mass_in_electron_masses": {"300 K": [0.25, 0.25, 0.25, 0.3], "600 K": [0.25, 0.25, 0.26, 0.31], "900 K": [0.26, 0.26, 0.27, 0.31]}, "seebeck_mass_in_electron_masses": {"300 K": [0.58, 0.58, 0.59, 0.64], "600 K": [0.59, 0.59, 0.59, 0.65], "900 K": [0.6, 0.6, 0.61, 0.66]}, "highest_power_factor_over_relaxation_time_1e10_W_per_m_K2_s": {"300 K": 0.87, "600 K": 3.5, "900 K": 7.7}, "doping_at_that_power_factor_per_cm3": {"300 K": 1e+21, "600 K": 1e+21, "900 K": 1e+21}, "seebeck_coefficient_at_that_power_factor_microvolt_per_K": {"300 K": -7, "600 K": -14, "900 K": -21}, "overlap_of_these_bands_eV": 1.52}, "structure": {"cell": {"a": 5.859}, "sites": [["Sc", "4a", 0, 0, 0], ["Sb", "4b", 0.5, 0.5, 0.5]], "relaxed_in": "r²SCAN+rVV10", "starting_structure": "a measured one from the Crystallography Open Database"}, "ground_state": {"method": "r²SCAN+rVV10", "program": "dft", "energy_above_hull_meV_per_atom": 0, "magnetic_order": "none"}, "notes_on_the_results": {"notes": ["The bands are r²SCAN's, corrected by a fit to HSE06's own levels at 98 k-points. Near the edges the fit misses a point that is left out of it by about 24 meV, on average.", "The bands have an overlap of 1.52 eV, against an overlap of 1.28 eV in r²SCAN with spin–orbit coupling. A narrow gap or an overlap can change much with the method, and these results with it.", "Within 0.3 eV of their bottom, the conduction bands have minima at X (3 valleys). Valleys with a barrier of under 15 meV between them count as one.", "BoltzTraP2 interpolated the bands from 613 k-points that symmetry leaves distinct, and misses further points in and around the overlap by about 2 meV.", "If the real crystal has a gap, even HSE06 may leave it too narrow or closed, since the structure was relaxed without one, which can move the bonds that set it.", "The undoped crystal's own electrons and holes change the coefficient by 10 μV/K or more up to 10²¹ per cm³ at 300 K, up to 10²¹ at 600 K and up to 10²¹ at 900 K, and the second set's often at heavier doping and lower temperature too. Those values hang on the overlap, and on giving electrons and holes the same relaxation time.", "The undoped values hang on the overlap, and the coefficient above all on the assumption that electrons and holes have the same relaxation time.", "The highest power factor is sought among the dopings of 10¹⁷ to 10²¹ per cm³ that give the coefficient the carriers' own sign, and leave the Fermi level within 0.5 eV of the overlap. At 300, 600 and 900 K it is still rising at one of those limits. At 300, 600 and 900 K its coefficient is under 100 μV/K in size, so the carriers' own conduction of heat would leave a poor thermoelectric."]}, "run_times": {"this_property": ["r²SCAN single point, 2 runs (2 atoms): 5 s (6×6×6 k-mesh) and 6 s (16×16×16 k-mesh) on 4 vCPUs (AMD EPYC).", "r²SCAN single point with band energies (2 atoms, 1,024 k-points, bands at 145 k-points): 5 s on 4 vCPUs (AMD EPYC).", "r²SCAN+SOC single point with band energies, 8 runs (2 atoms, 1,024 k-points): from 5 s (bands at 5 k-points) to 21 s (bands at 241 k-points) on 4 vCPUs (AMD EPYC), summing to 80 s.", "Gaussian-process model of a hybrid's correction to the bands, 5 runs: 2 to 3 s each on 4 vCPUs (AMD EPYC), summing to 11 s.", "HSE06+SOC single point with band energies, 4 runs (2 atoms, 5×5×5 k-mesh, light settings): from 1.7 min (bands at 20 k-points) to 2.5 min (bands at 28 k-points) on 16 vCPUs (AMD EPYC), summing to 8.4 min.", "BoltzTraP2, band interpolation and Boltzmann transport (2 atoms, 8 bands, 613 irreducible k-points): 50 s on 4 vCPUs (AMD EPYC).", "BoltzTraP2, band interpolation and search for valleys (2 atoms, 8 bands, 613 irreducible k-points): 45 s on 4 vCPUs (AMD EPYC).", "Together these used 2.5 vCPU-hours."]}}